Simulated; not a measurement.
{"formula": "MgGa2S4", "space_group": "C2/c", "property": "relaxed structure and ground state", "method": {"name": "LDA", "program": "dft", "in_general": "The crystal is relaxed with density functional theory in a plane-wave PAW code, using LDA, the local density approximation, with spin. DFT starts from a learned potential's guess (PET-MAD or PET-OMat) where that lies near the starting structure, and from the starting structure too where the guess goes far. A few collinear magnetic orders are tried wherever a moment survives, and the relaxation keeps the starting symmetry unless such an order lowers it. All this is at 0 K, for perfectly ordered crystals, without zero-point energy, spin–orbit coupling, a Hubbard U or long-range dispersion forces.", "caveats": ["Its PAW files were made for PBE, and in tests two programs' LDA formation energies typically differed by 0.01 eV per atom, and by 0.02 in oxides."]}, "values": {"volume_Å3_per_atom": 19.91, "density_g_per_cm3": 3.48, "formation_energy_eV_per_atom": -0.953, "band_gap_eV": 2.06, "least_direct_gap_eV": 2.06, "magnetic_order": "none"}, "structure": {"cell": {"a": 12.518, "b": 22.35, "c": 6.317, "beta": 108.84}, "sites": [["Mg", "4e", 0, 0.0434, 0.25], ["Mg", "4e", 0, 0.2172, 0.25], ["Mg", "4e", 0, 0.8696, 0.25], ["Ga", "8f", 0.1835, 0.2998, 0.8535], ["Ga", "8f", 0.2057, 0.3754, 0.3789], ["Ga", "8f", 0.2098, 0.4597, 0.8802], ["S", "8f", 0.1072, 0.0443, 0.9794], ["S", "8f", 0.1089, 0.1314, 0.4796], ["S", "8f", 0.1115, 0.3022, 0.4849], ["S", "8f", 0.1267, 0.216, 0.9949], ["S", "8f", 0.1213, 0.3821, -0.0042], ["S", "8f", 0.1293, 0.4594, 0.495]], "relaxed_in": "LDA", "starting_structure": "a calculated one from the Materials Project", "before_relaxation": {"space_group": "C2/c", "cell": {"a": 12.826, "b": 22.622, "c": 6.414, "beta": 108.61}, "sites": [["Mg", "4e", 0, 0.0444, 0.25], ["Mg", "4e", 0, 0.2186, 0.25], ["Mg", "4e", 0, 0.8706, 0.25], ["Ga", "8f", 0.1857, 0.2995, 0.855], ["Ga", "8f", 0.2096, 0.3751, 0.3837], ["Ga", "8f", 0.2137, 0.4597, 0.8844], ["S", "8f", 0.1067, 0.0437, 0.9813], ["S", "8f", 0.1083, 0.1322, 0.481], ["S", "8f", 0.1168, 0.3023, 0.4896], ["S", "8f", 0.1277, 0.2167, 0.9953], ["S", "8f", 0.1288, 0.3819, 0.0024], ["S", "8f", 0.1364, 0.4594, 0.5014]]}}, "notes_on_the_results": {"notes": ["Relaxed MgGa₂S₄: space group C2/c, 42 atoms in the primitive cell, 19.91 Å³ per atom, 3.48 g/cm³", "Neighbours: Mg1, Mg2 and Mg3 have 6 S at 2.49 to 2.64 Å [MgS₆ octahedron, angles 79 to 100°]. Ga1, Ga2 and Ga3 have 4 S at 2.18 to 2.33 Å [GaS₄ tetrahedron, angles 97 to 120°]. S1 and S2 have 1 Ga at 2.18 to 2.21 Å and 3 Mg at 2.49 to 2.56 Å. S3 has 2 Ga at 2.21 and 2.24 Å (105° apart) and 1 Mg at 2.53 Å. S4 has 2 Ga at 2.28 Å (83° apart) and 2 Mg at 2.60 and 2.64 Å. S5 and S6 have 3 Ga at 2.29 to 2.33 Å. The shortest Ga–Ga distance is 3.03 Å, Mg–Mg 3.71 Å and Mg–Ga 3.98 Å.", "Formation energy: −0.953 eV per atom, from hcp Mg (space group P6_3/mmc), α-Ga (space group Cmce) and orthorhombic S₈ (space group Fddd).", "Magnetism: no moments survive from a start with parallel spins.", "Band gap (LDA): 2.06 eV, direct, at Γ."]}, "run_times": {"this_calculation": ["The learned potential PET-MAD, first guess at the structure, which DFT may not use (42 atoms): 14 s on 4 vCPUs (AMD EPYC).", "LDA single point, 2 runs (42 atoms): 12 s (54 k-points) and 43 s (12 k-points, spin-polarised) on 16 vCPUs.", "LDA relaxation (42 atoms, 12 k-points, 6 steps): 40 s on 16 vCPUs (Intel Xeon).", "LDA single point with band energies (42 atoms, 12 k-points, bands at 58 k-points): 53 s on 16 vCPUs (AMD EPYC).", "LDA single point with band energies (42 atoms, 12 k-points, bands at 5 k-points): 23 s on 4 vCPUs (Intel Xeon).", "Together these used 42 vCPU-minutes."]}}